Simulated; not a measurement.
{"formula": "Ga2O3", "space_group": "R-3c", "property": "point defect", "of": {"defect": "Si on Ga's site"}, "method": {"name": "r²SCAN supercell at one k-point, searched from several starting structures in PBEsol, corrected for its size, and set against HSE06's band edges, with the energies of the states that are stable or nearly so from a larger supercell of 190 atoms", "program": "VASP 6.6.1, with our DFT code for the band edges and the permittivity, and pydefect 0.10.1 for the correction", "known_error": "Twenty donors' levels were 0.15 eV from measured ones on average, but the seven deeper than 0.1 eV were 0.4 off and the worst 1.4; formation energies were 0.5 eV off for Schottky and Frenkel pairs, nearly all in halides, and a like calculation of neutral oxygen vacancies was 0.8 eV off; those tests had no larger supercell."}, "notes": ["Charges from +1 to −1 were calculated, in a supercell of 80 atoms whose images lie 10.0 Å apart. There, at one mean-value k-point, away from Γ, VASP relaxed ten defect structures with PBEsol, and then, with r²SCAN, the best at each charge that the defect held. A relaxation stops, often at its first step in the second functional, once it is predicted to gain under 4 meV more in the first or 8 meV in the second, and that gain is counted. One that runs out of steps may have up to 50 meV left. The size correction (after Kumagai and Oba) uses a static permittivity of 12.3 to 18.0 by axis.", "A DX centre isn't ruled out, since the search has missed that deep state of charge −1 in other such donors. Only the nearest neighbours are listed, so longer bonds may be left out. HSE06 often makes so wide a gap too narrow, by a few tenths of an eV or, in the widest, by over 2 eV, so levels may lie further from one edge or both than is given, and one just inside the true gap may be missed. The edges' error also passes into the formation energies of charged states, and of those with a shallow or localised carrier.", "The remaining notes are on the crystal's structure and ground state.", "The measured crystal that matches it was made under high pressure, and may be only metastable at normal pressure.", "A real form can lie above another if it is made at high pressure or temperature. DFT can also misrank two forms, as r²SCAN puts rutile above anatase, and hcp Co above bcc.", "The gap in r²SCAN is typically 20 to 30% too narrow, by our tests."], "caution": "The crystal's structure or ground state is in some doubt; see the notes after the results.", "structure": {"cell": {"a": 4.985, "c": 13.441}, "sites": [["Ga", "12c", 0, 0, 0.1446], ["O", "18e", 0.3036, 0, 0.25]], "relaxed_in": "r²SCAN", "starting_structure": "a measured one from the Crystallography Open Database"}, "values": {"host_band_gap_eV": 4.62, "stable_charges": [1, 0], "further_charges_may_be_stable": true, "transition_levels": [{"charges": "+1/0", "above_valence_band_eV": 4.6, "below_conduction_band_eV": 0.02, "kind": "shallow donor"}], "formation_energy_with_fermi_level_at_valence_band_top_eV": {"+1": -2.62, "0": 1.98}, "formation_energy_with_fermi_level_in_mid_gap_eV": -0.31, "growth_for_these_energies": {"favours_the_defect": "most", "chemical_potentials_from_elements_at_0_K_eV": {"Si": -2.52, "Ga": -0.27}, "in_equilibrium_with": ["solid GaO from our own calculations", "solid SiO₂ from the Materials Project"]}}, "measured": ["Measured on Ga2O3 (β, C2/m): defect level below the conduction band 31 meV (single crystal, for Si, donor, donor density 1.4e17 cm-3, EFG bulk, temperature-dependent Hall effect).", "Measured on Ga2O3 (β, C2/m): defect level below the conduction band 30 meV (for Si, donor, low donor concentration limit, approximate, temperature-dependent Hall effect).", "Measured on Ga2O3 (β, C2/m): defect level below the conduction band 30 meV, or 0.03 eV (for Si, donor, Ga site, temperature-dependent Hall effect).", "Measured on Ga2O3 (β, C2/m): defect level below the conduction band 28 meV (for Si, shallow donor, neutral state of negative-U donor; Si assignment proposed, EPR temperature dependence)."], "ground_state": {"method": "r²SCAN", "program": "our DFT code", "energy_above_hull_meV_per_atom": 18, "magnetic_order": "none"}, "notes_on_the_results": {"notes": ["Aligned by the mean electrostatic potential, HSE06's valence-band top lies 0.80 eV below r²SCAN's, and its conduction-band bottom 0.27 eV above r²SCAN's, whose gap is 3.55 eV with the supercell's settings. Unless it is said below, a deep level stays put while those edges move, so its depth changes by that edge's shift.", "With r²SCAN, VASP also relaxed the states that are stable or nearly so in a larger supercell, of 190 atoms whose images lie 13.3 Å apart, and corrected them likewise. That changed their energies by −0.04 eV at +1. The results include those changes, while the structures and any other state's energy are the first cell's. Counting from the valence-band top, the first cell alone gave (+1/0) shallow, about 0.018 eV from the conduction-band bottom by a hydrogen-like model.", "The level (+1/0) is shallow: no deeper state of its electron was found by a search that began in PBEsol, and a hydrogen-like model with a calculated band mass of 0.26 free-electron masses binds it by roughly 0.018 eV.", "At a charge of +1, it has 6 O at 1.77 to 1.90 Å, where Ga had 6 O at 1.93 to 2.07 Å.", "O₂ is taken as no richer than at 1000 K and 1 bar, and all else is at 0 K. With the Fermi level less than 2.62 eV above the valence-band top its energy is below zero, so it would form until it had pushed the Fermi level back.", "The remaining notes are on the crystal's structure and ground state.", "The crystal lies 18 meV per atom above another structure of this formula, a measured one (COD 2004987) in space group C2/m."]}, "run_times": {"this_property": ["Our DFT code, r²SCAN single point (10 atoms, 98 k-points): 4 s on 4 vCPUs (AMD EPYC).", "Our DFT code, HSE06 single point with band energies (10 atoms, 4×4×4 k-mesh, bands at 1 k-point): 14 s on 16 vCPUs (AMD EPYC).", "Our DFT code, r²SCAN single point with band energies (10 atoms, 6×6×6 k-mesh, bands at 4 k-points): 6 s on 4 vCPUs (AMD EPYC).", "Our DFT code, r²SCAN DFPT Γ-point phonons, permittivity and Born charges with their ground state (10 atoms, 98 k-points, 98-point k-mesh for the density and further k-points of its own for the field's response): 11 s on 16 vCPUs (AMD EPYC).", "pydefect, finite-size charge corrections, 12 runs: 2 s each on 4 vCPUs (Intel Xeon), summing to 24 s.", "Its runs, timed or not, include those on the perfect crystal, and any on an element, but not those behind its hull of competing phases."]}}